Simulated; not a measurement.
{"formula": "LaY2Pd", "space_group": "Cmcm", "property": "relaxed structure and formation energy", "method": {"name": "r²SCAN", "program": "dft", "known_error": "On alloys and other crystals with few anions or none in our tests, it missed measured formation enthalpies by 0.05 eV per atom and volumes by 1.5% on average. Its competing phases and elements may have used any of our builds. Put on one zero, their energies agreed within 0.13 meV per atom in nine of ten, but about one magnetic run in fifty ended in another state."}, "notes": ["A learned potential took the relaxation's first steps, and DFT finished it. No distortion of lower symmetry was looked for, except any that an order of spins or orbitals brings, so the crystal may be unstable against one.", "The hull is built from a list of measured and predicted phases of these elements, in the same method. Most of those were relaxed by a learned potential and then loosely by DFT, which in a few left the potential's cell as it was.", "In our tests the cohesive energies of 22 transition metals missed by 0.4 eV per atom on average, and a compound carries its elements' errors in proportion.", "The states at the Fermi level are averaged over about 0.1 eV.", "The formation energy is relative to double hcp La, hcp Y (ferromagnetic in r²SCAN, unlike the real metal; the moments lower that metal by about 40 meV per Y atom) and fcc Pd (ferromagnetic in r²SCAN, unlike the real metal; the moments lower that metal by about 10 meV per Pd atom).", "r²SCAN can give a metal moments that are too large, or that the real one lacks, and can choose the wrong order."], "caution": "Some of these results are doubtful; see the notes after them.", "values": {"formation_energy_eV_per_atom": -0.437, "energy_above_hull_meV_per_atom": 34, "cohesive_energy_eV_per_atom": 4.5, "band_gap_eV": 0.0, "states_at_fermi_level_per_eV_per_atom": 0.92, "unenhanced_sommerfeld_coefficient_mJ_per_K2_per_mol_of_atoms": 2.16, "density_g_per_cm3": 5.89, "volume_Å3_per_atom": 29.8, "magnetic_order": "ferromagnetic", "kind_of_order_is_decided_in_this_method": false, "net_moment_μB_per_formula_unit": 1.19, "dimensions_of_bonding": 3, "is_polar": false, "nearest_neighbours_Å": {"Y–Pd": 2.9, "La–Pd": 3.05}, "neighbours": {"La": "2 Pd at 3.05 Å (77° apart), 8 Y (4 at 3.76 and 4 at 3.80 Å) and 2 La at 3.80 Å", "Y": "3 Pd (2 at 2.90 and 1 at 3.47 Å, the nearest two 82° apart), 6 Y at 3.58 to 3.85 Å and 4 La (2 at 3.76 and 2 at 3.80 Å)", "Pd": "6 Y (4 at 2.90 and 2 at 3.47 Å) and 2 La at 3.05 Å"}, "shortest_distances_of_other_pairs_Å": {"Pd–Pd": 3.8}, "lowest_mixture_of_other_formulas": [{"formula": "Y3Pd", "space_group": "Pnma", "share_of_atoms": 0.5, "formation_energy_eV_per_atom": -0.481, "structure_is_from": "the Materials Project"}, {"formula": "YPd", "space_group": "Cmcm", "share_of_atoms": 0.25, "formation_energy_eV_per_atom": -0.921, "structure_is_from": "the Materials Project"}, {"formula": "La", "share_of_atoms": 0.25}], "energy_above_that_mixture_meV_per_atom": 34}, "structure": {"cell": {"a": 3.8, "b": 12.723, "c": 9.863}, "sites": [["La", "4c", 0, 0.0735, 0.25], ["Y", "8f", 0, 0.3577, 0.0664], ["Pd", "4c", 0, 0.7614, 0.25]], "relaxed_in": "r²SCAN", "before_relaxation": {"source": "a calculated one from the Alexandria database", "space_group": "Cmcm", "cell": {"a": 3.81, "b": 12.638, "c": 9.605}, "sites": [["La", "4c", 0, 0.0662, 0.25], ["Y", "8f", 0, 0.3619, 0.0625], ["Pd", "4c", 0, 0.7611, 0.25]]}}, "notes_on_the_results": {"notes": ["A rougher run with slight opposed spins ended close enough in energy to parallel spins that those may not be the lowest, so the kind of order isn't decided.", "Another structure of this formula, one from Alexandria in space group Pnma, lies 22 meV per atom below the crystal. That structure has a formation energy of −0.459 eV per atom and 29.9 Å³ per atom, and is listed with 16 atoms in its primitive cell. On its own mesh of k-points, that structure's gap is zero in r²SCAN."]}, "run_times": {"relaxation_and_ground_state": ["The learned potential PET-MAD, first guess at the structure, which DFT may not use (8 atoms): 14 s on 4 vCPUs (Intel Xeon).", "r²SCAN single point, 10 runs (8 atoms): from 24 s to 81 s (both of those: 180 k-points, spin-polarised, light settings) on 4 vCPUs, summing to 6.8 min.", "r²SCAN single point, 2 runs (8 atoms, spin-polarised): 20 s (180 k-points, light settings) and 20 s (432 k-points) on 16 vCPUs (AMD EPYC).", "r²SCAN relaxation, 2 runs (8 atoms, 160 k-points): 14 s (8 steps) and 19 s (spin-polarised, 7 steps) on 16 vCPUs (AMD EPYC).", "r²SCAN single point with band energies (8 atoms, 432 k-points, bands at 168 k-points, spin-polarised): 20 s on 16 vCPUs (AMD EPYC).", "Together these used 53 vCPU-minutes."]}}